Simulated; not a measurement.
{"formula": "La11In6Ge4", "space_group": "I4/mmm", "property": "orbital make-up of the electronic states", "method": {"name": "r²SCAN, with Löwdin's projections of the states", "program": "our DFT code", "known_error": "In our tests on 61 crystals, our DFT code and VASP agreed within 0.05 eV on a centre and 1 point on a share nine times in ten, but another choice of orbitals often changes a share by 10 to 60% of itself, and typically moves a centre by 0.1 eV, or by 0.3 for an early metal's d and 0.7 for a metal's p."}, "notes": ["Our DFT code projects the states on free atoms' orbitals, made orthogonal by Löwdin's method, and our own script averages over energy, so counts and shares are approximate.", "A shell's centre is the mean energy of the middle 80% of its filled states, over all its element's atoms, and its marks are the means around their 10% and 90% points. Its count includes its share of the bonds, so a formally empty shell has one too.", "Energies are from the Fermi level, and states are counted down to −12 eV, or −17 for La 5d, In 5s, In 5p, Ge 4s and Ge 4p. A shell may have gaps between its marks, so its centre is a mean and needn't be a level. Weight in a distant band can pull a mark far out, and the centre too.", "Densities of states are of both spins, and are converged to about 5%, except beside narrow peaks and in dips. Those at the Fermi level are averaged over about 0.1 eV, so beside a steep edge they take in its tail.", "The rest of the states lies in shells that aren't named, such as most elements' outer s, or in no orbital, as between the atoms. Most metals' empty p shells aren't projected on, so their neighbours' counts and shares take in part of that weight.", "The d shell of La is wide enough to take in part of the neighbours' states, so its weight in the filled states and at the Fermi level can be too high.", "The f shell of La is empty in the free atom, so its count is mixed in from other states, and its weight in the filled states and at the Fermi level depends much on the projection.", "These states are calculated without spin–orbit coupling, which would split In 5p."], "caution": "The crystal's structure or ground state is in some doubt; see the notes after the results.", "structure": {"cell": {"a": 12.236, "c": 17.004}, "sites": [["La", "4e", 0, 0, 0.3397], ["La", "8h", 0.1671, 0.1671, 0], ["La", "16n", 0, 0.2517, 0.1892], ["La", "16n", 0, 0.3446, 0.4043], ["In", "8h", 0.3728, 0.3728, 0], ["In", "16m", 0.2077, 0.2077, 0.3298], ["Ge", "4d", 0, 0.5, 0.25], ["Ge", "4e", 0, 0, 0.1254], ["Ge", "8i", 0.344, 0, 0]], "relaxed_in": "r²SCAN", "starting_structure": "a calculated one from the Open Quantum Materials Database"}, "values": {"filled_shells": {"La 5d": {"electrons_per_atom": 2.0, "centre_eV": -1.57, "lower_mark_eV": -5.7, "upper_mark_eV": -0.3}, "La 4f": {"electrons_per_atom": 0.1, "centre_eV": -1.02, "lower_mark_eV": -3.4, "upper_mark_eV": -0.2}, "In 5s": {"electrons_per_atom": 1.2, "centre_eV": -5.18, "lower_mark_eV": -6.6, "upper_mark_eV": -2.5}, "In 5p": {"electrons_per_atom": 2.1, "centre_eV": -1.43, "lower_mark_eV": -4.7, "upper_mark_eV": -0.3}, "Ge 4s": {"electrons_per_atom": 1.4, "centre_eV": -7.68, "lower_mark_eV": -8.1, "upper_mark_eV": -6.9}, "Ge 4p": {"electrons_per_atom": 3.0, "centre_eV": -1.51, "lower_mark_eV": -2.5, "upper_mark_eV": -0.6}}, "states_at_the_fermi_level_per_eV_per_atom": 0.63, "mean_states_per_eV_per_atom_in_ranges_from_the_fermi_level": {"−1.5 to 0 eV": 0.92, "−0.3 to 0 eV": 0.71, "0 to 0.3 eV": 0.53, "0 to 1.5 eV": 0.82}, "shares_at_the_fermi_level_percent": {"La 5d": 55, "In 5p": 27, "Ge 4p": 7, "La 4f": 5, "In 5s": 1, "the rest": 5}, "states_at_the_fermi_level_per_eV_per_atom_of_its_element": {"La 5d": 0.66, "La 4f": 0.063, "In 5s": 0.025, "In 5p": 0.59, "Ge 4s": 0.009, "Ge 4p": 0.22}}, "ground_state": {"method": "r²SCAN", "program": "our DFT code", "energy_above_hull_meV_per_atom": 9, "magnetic_order": "ferromagnetic", "kind_of_order_is_decided_in_this_method": false}, "notes_on_the_results": {"notes": ["Within 1.5 eV of the Fermi level the density of states, per eV and atom and averaged over about 0.1 eV, is highest (1.23) at −0.80 eV. It stays above half of that from −1.98 to +0.03 eV, which reaches beyond those 1.5 eV. Within 1.5 eV of the Fermi level it is lowest (0.52) at +0.20 eV.", "The remaining notes are on the crystal's structure and ground state.", "The magnetic order is undecided, since a rougher run with opposed spins, which are slight within the atomic spheres, ended near or below parallel spins and wasn't followed up. DFT often gives a metal weak moments that the real one lacks, so this one's may not be real."]}, "run_times": {"this_property": ["Our DFT code, r²SCAN single point with density of states (42 atoms, 4×4×4 k-mesh, 8×8×8 k-mesh for the density of states, spin-polarised): 17 min on 16 vCPUs (AMD EPYC)."]}}